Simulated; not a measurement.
{"formula": "AgAuAl2Te4", "space_group": "I-4", "property": "infrared spectrum", "method": {"name": "r²SCAN+rVV10, from the harmonic vibrations at Γ and the Born charges, with the response to a field in r²SCAN", "program": "dft", "known_error": "In our tests of r²SCAN on 200 measured infrared and Raman lines of 41 crystals, half of the frequencies were within 1.6% and nine in ten within 7%, soft ones worst, but no intensity was compared with a measurement."}, "notes": ["By symmetry, the optical modes are 3A, seen in Raman spectra alone; and 6B + 6E, seen in both Raman and infrared spectra.", "Only a few kinds of bond are examined in naming a mode's motion, so it may also stretch others.", "The lines are at their harmonic, transverse frequencies. Stability away from Γ wasn't calculated. Intensities are areas, averaged over directions and for a mole of the formula as it's written. A relative one has the largest as 100, and is null where symmetry forbids the line. Brackets give the direction of the field that is absorbed. Only the main shares of the kinetic energy are given.", "The values leave out spin–orbit coupling.", "The remaining notes are on the crystal's structure and ground state.", "r²SCAN+rVV10 puts Cu's and Ag's filled d levels too high, so such a compound's gap is typically 0.6 to 1.1 eV too narrow, and can close.", "With spin–orbit coupling a gap in r²SCAN+rVV10 is usually too narrow, so it needn't be nearer the real one than the gap without."], "structure": {"cell": {"a": 6.285, "c": 12.105}, "sites": [["Ag", "2a", 0, 0, 0], ["Au", "2c", 0, 0.5, 0.25], ["Al", "2b", 0, 0, 0.5], ["Al", "2d", 0, 0.5, 0.75], ["Te", "8g", 0.2333, 0.2481, 0.6259]], "relaxed_in": "r²SCAN+rVV10", "starting_structure": "a calculated one from the Open Quantum Materials Database"}, "values": {"infrared_active_lines": 12, "strongest_line_cm-1": 312, "its_intensity_km_per_mol": 714, "total_intensity_km_per_mol": 1735, "highest_polar_longitudinal_frequency_cm-1": 328, "lines": [{"frequency_cm-1": 21, "symmetry": "E (⊥ c)", "relative_intensity": 0, "raman_active": true, "kinetic_energy": "Au 42%, Te 34%, Ag 23%"}, {"frequency_cm-1": 39, "symmetry": "B (∥ c)", "relative_intensity": 0, "raman_active": true, "kinetic_energy": "Au 60%, Te 31%"}, {"frequency_cm-1": 57, "symmetry": "B (∥ c)", "relative_intensity": 0, "raman_active": true, "kinetic_energy": "Ag 54%, Te 37%"}, {"frequency_cm-1": 69, "symmetry": "E (⊥ c)", "relative_intensity": 2, "raman_active": true, "kinetic_energy": "Te 58%, Ag 19%"}, {"frequency_cm-1": 113, "symmetry": "E (⊥ c)", "relative_intensity": 4, "raman_active": true, "kinetic_energy": "Te 61%, Au 19%", "motion": "stretches Au–Te"}, {"frequency_cm-1": 126, "symmetry": "B (∥ c)", "relative_intensity": 2, "raman_active": true, "kinetic_energy": "Te 81%", "motion": "stretches Au–Te"}, {"frequency_cm-1": 129, "symmetry": "A", "relative_intensity": null, "raman_active": true, "kinetic_energy": "Te 100%"}, {"frequency_cm-1": 136, "symmetry": "A", "relative_intensity": null, "raman_active": true, "kinetic_energy": "Te 100%", "motion": "stretches Au–Te"}, {"frequency_cm-1": 138, "symmetry": "B (∥ c)", "relative_intensity": 4, "raman_active": true, "kinetic_energy": "Te 66%, Ag 32%"}, {"frequency_cm-1": 138, "symmetry": "E (⊥ c)", "relative_intensity": 4, "raman_active": true, "kinetic_energy": "Te 63%, Ag 32%"}, {"frequency_cm-1": 149, "symmetry": "A", "relative_intensity": null, "raman_active": true, "kinetic_energy": "Te 100%"}, {"frequency_cm-1": 290, "symmetry": "B (∥ c)", "relative_intensity": 78, "raman_active": true, "kinetic_energy": "Al 80%, Te 20%", "motion": "stretches Al–Te"}, {"frequency_cm-1": 293, "symmetry": "E (⊥ c)", "relative_intensity": 47, "raman_active": true, "kinetic_energy": "Al 84%, Te 16%", "motion": "stretches Al–Te"}, {"frequency_cm-1": 312, "symmetry": "E (⊥ c)", "relative_intensity": 100, "raman_active": true, "kinetic_energy": "Al 91%", "motion": "stretches Al–Te"}, {"frequency_cm-1": 317, "symmetry": "B (∥ c)", "relative_intensity": 0, "raman_active": true, "kinetic_energy": "Al 94%", "motion": "stretches Al–Te"}]}, "ground_state": {"method": "r²SCAN+rVV10", "program": "dft", "energy_above_hull_meV_per_atom": 26, "magnetic_order": "none"}, "notes_on_the_results": {"notes": ["The Born charges, as means over directions and each element's atoms, are 1.07 for Ag, 1.43 for Au, 2.47 for Al and −1.86 for Te. A line's dipole needn't follow from the mean Born charges, since their principal values run from −2.58 to −1.25 for Te."]}, "run_times": {"this_property": ["r²SCAN+rVV10 finite-difference Γ-point phonons with their ground state (8 atoms, 5×5×5 k-mesh): 99 s on 16 vCPUs (Intel Xeon).", "r²SCAN DFPT permittivity and Born charges with their ground state (8 atoms, 5×5×5 k-mesh, 9×9×9 k-mesh for the density and further k-points of its own for the field's response): 2.0 min on 16 vCPUs (AMD EPYC).", "Together these used 59 vCPU-minutes."]}}